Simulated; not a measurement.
{"formula": "Tl2CuBr4", "space_group": "P4/mmm", "property": "magnetic ground state among collinear orders", "method": {"name": "r²SCAN+U+rVV10 (U = 3 eV on Cu)", "program": "dft", "known_error": "It can choose the wrong order, or give one to a crystal that really has none, and on three antiferromagnets of divalent Cu in our tests, r²SCAN with a U made the strongest coupling 1.3 to 1.9 times the measured one. Its competing phases and elements may have used any of our builds. Put on one zero, their energies agreed within 0.13 meV per atom in nine of ten, but about one magnetic run in fifty ended in another state."}, "notes": ["The moments are spins alone, and a site's is that within a sphere whose radius is about 0.4 of its atom's shortest bond.", "The values with spin–orbit coupling rest on a further run, with no atom moved and the spins started along c. All the others leave it out.", "In our tests on five chlorides and bromides, the gap in r²SCAN with a U was up to 1.5 eV too narrow.", "Where Cu is beyond divalent, the gap and the moments can be false: r²SCAN with a U gave both to LaCuO₃, whose films are paramagnetic metals (Wang et al., arXiv:2504.07369, 2025)."], "caution": "Some of these results are doubtful; see the notes after them.", "values": {"magnetic_order": "antiferromagnetic", "kind_of_order_is_decided_in_this_method": true, "net_moment_μB_per_formula_unit": 0.0, "site_moments_μB": {"Cu": [0.44, -0.44], "Br": [0.08, -0.08]}, "with_spin_orbit": {"sizes_of_spin_moments_μB": {"Cu": 0.44}}, "without_it_on_the_same_k_points": {"sizes_of_spin_moments_μB": {"Cu": 0.44}}, "list_of_orders": [{"order": "the ground state's order (spins opposed in all of the Cu–Cu pairs at 4.22 Å and all at 7.45 Å)", "energy_meV_per_magnetic_atom": -24}, {"order": "spins opposed in none of the Cu–Cu pairs at 4.22 Å and all at 7.45 Å", "energy_meV_per_magnetic_atom": -23}, {"order": "spins opposed in all of the Cu–Cu pairs at 4.22 Å and half at 7.45 Å", "energy_meV_per_magnetic_atom": -13.6}, {"order": "spins opposed in none of the Cu–Cu pairs at 4.22 Å and half at 7.45 Å", "energy_meV_per_magnetic_atom": -12.3}, {"order": "parallel spins", "energy_meV_per_magnetic_atom": 0}]}, "structure": {"cell": {"a": 7.419, "c": 4.233}, "sites": [["Tl", "2e", 0, 0.5, 0.5], ["Cu", "1a", 0, 0, 0], ["Br", "4j", 0.2311, 0.2311, 0]], "relaxed_in": "r²SCAN+U+rVV10 (U = 3 eV on Cu)", "starting_structure": "a calculated one, made by putting other elements into a structure from the Materials Project or the Crystallography Open Database and relaxing it with the learned potential PET-OMat"}, "ground_state": {"method": "r²SCAN+U+rVV10", "program": "dft", "energy_above_hull_meV_per_atom": 43}, "notes_on_the_results": {"notes": ["By their coarse meshes of k-points, the list's energies can be several meV off.", "Spins are opposed in all of the Cu–Cu pairs at 4.23 Å. The spins form alternating (111) layers, 3.3 Å apart.", "This is the lowest state found from seven collinear starts. The list's distances and energies, per Cu, are from rougher runs with fewer k-points, on the structure relaxed from parallel spins. With the two compared states relaxed and with the full k-points, this state lies 25 meV per Cu below parallel spins. The list leaves out further states, from −1.5 up.", "By our own fit to the orders' energies, the couplings compete. So a non-collinear order, which this search leaves out, may be lower.", "The electrons with a U may settle in several states, and this is the lowest that a search found in this cell."]}}